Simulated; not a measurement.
{"formula": "BaSr3O4", "space_group": "Cmmm", "property": "point defect", "of": {"defect": "La on Sr's site", "site": ["Sr", "2b", 0.5, 0, 0]}, "method": {"name": "DD-RSH-CAM supercell at one k-point, with the atoms held where r²SCAN left them after a search in PBEsol, and corrected for its size", "program": "VASP 6.6.1, with our DFT code for the band gap and the permittivities, and pydefect 0.10.1 for the correction", "known_error": "Seventeen donors' levels were 0.19 eV from measured ones on average, but the six deeper than 0.1 eV were 0.4 off and the worst 1.7."}, "notes": ["Only the nearest neighbours are listed, so longer bonds may be left out.", "The remaining notes are on the crystal's structure and ground state.", "The gap in r²SCAN is typically 20 to 30% too narrow, by our tests."], "caution": "Some of these results are doubtful; see the notes after them.", "structure": {"cell": {"a": 7.45, "b": 10.521, "c": 3.715}, "sites": [["Ba", "2a", 0, 0, 0], ["Sr", "2b", 0.5, 0, 0], ["Sr", "4f", 0.25, 0.25, 0.5], ["O", "4h", 0.261, 0, 0.5], ["O", "4i", 0, 0.255, 0]], "relaxed_in": "r²SCAN", "starting_structure": "a calculated one from the Alexandria database"}, "values": {"host_band_gap_eV": 5.64, "stable_charges": [1, 0], "transition_levels": [{"charges": "+1/0", "above_valence_band_eV": 5.63, "below_conduction_band_eV": 0.01, "kind": "shallow donor"}]}, "ground_state": {"method": "r²SCAN", "program": "our DFT code", "energy_above_hull_meV_per_atom": 26, "magnetic_order": "none"}, "notes_on_the_results": {"notes": ["Charges from +1 to −1 were calculated, in a supercell of 48 atoms whose images lie 9.8 Å apart. There, at one mean-value k-point, away from Γ, VASP relaxed ten defect structures with PBEsol, and then, with r²SCAN, the best at each charge that the defect held. A relaxation stops, often at its first step in the second functional, once it is predicted to gain under 4 meV more in the first or 8 meV in the second, and that gain is counted. One that runs out of steps may have up to 50 meV left. The size correction (after Kumagai and Oba) uses a static permittivity of 23 to 25 by axis. Of two sites it is on the one that is lowest at a charge of +1, by 0.31 eV in PBEsol. Its other charges were started only there, and on another site its levels may differ.", "VASP then ran DD-RSH-CAM on two of the defect's structures and on the perfect cell, with the atoms held. Those are the states that were stable in r²SCAN or might become so, with any other spin that lay lowest in PBEsol but that neither of the two could hold, and the hybrid hasn't tested any other charge. The valence-band top is the perfect cell's highest level, moved by r²SCAN's step from its k-point to the true top, and the gap of 5.6 eV is DD-RSH-CAM's by our DFT code. DD-RSH-CAM's share of exact exchange falls from 100% at short range to 28% at long range, which is the inverse of the crystal's electronic permittivity, and is half way between at 0.3 Å.", "As the Fermi level rises through the gap, the defect's charge goes from +1 to 0. (+1/0) is shallow: no deeper state of its electron was found, and a hydrogen-like model with a calculated band mass of 0.52 free-electron masses binds it by roughly 0.012 eV. No negative state was found to be stable in the gap.", "Counting from the valence-band top, the study from r²SCAN's energies, in HSE06's gap of 4.2 eV, has (+1/0) shallow, about 0.012 eV from the conduction-band bottom by a hydrogen-like model.", "At a charge of +1, it has 6 O at 2.46 to 2.50 Å, where Sr had 6 O at 2.57 Å.", "In DD-RSH-CAM some of the charge is in a band at a charge of 0, so that state is left out.", "Where La has a partly filled d or f shell, its levels are less sure, since its structures and spins come from semilocal functionals, and a hybrid too can misplace such a shell. At a charge of −1 the extra electrons spread widely from each of the search's usual starting structures that settled in PBEsol, whose conduction band lies too low. So three distorted starting structures were relaxed again at a k-point where that band lies 0.64 eV higher. None gave a settled structure with those electrons localised in the gap. A DX centre isn't ruled out.", "These further numbers aren't settled. A state at a charge of 0 isn't counted, since some of the charge is in a band. If it is counted, then by DD-RSH-CAM's own states, at +1 and 0, (+1/0) lies 0.31 eV below the conduction-band bottom. The energy of so spread an electron depends on the cell. At its one k-point, the perfect crystal's lowest empty level lies 0.39 eV above the conduction-band bottom, and the electron gains up to 0.51 eV by exchange with itself.", "A shallow level's depth isn't the hybrid's own, since the model takes its mass and permittivity from the study in r²SCAN. In our tests on nine oxides of Zn, Cd or main-group metals, DD-RSH-CAM's gap was always wider than the measured one, by 0.7 eV on average. So this gap may be too wide, and levels may lie nearer one edge or both than is given.", "The remaining notes are on the crystal's structure and ground state.", "Learned potentials relaxed some other structures of this formula and put them higher, and DFT didn't calculate them, so one may still be lower."]}, "run_times": {"this_property": ["Our DFT code, r²SCAN DFPT permittivity and Born charges with their ground state (8 atoms, 54 k-points, further k-points of its own for the field's response): 22 s on 4 vCPUs (AMD EPYC).", "Our DFT code, RPA@r²SCAN dielectric matrix at one q-point with its ground state (8 atoms, 9 k-points, 1,307 empty bands, 150 eV screening cutoff): 12 s on 16 vCPUs (AMD EPYC).", "Our DFT code, DD-RSH-CAM single point (8 atoms, 45 k-points): 17 s on 16 vCPUs (AMD EPYC).", "Our DFT code, DD-RSH-CAM's screened stand-in single point with band energies (8 atoms, 45 k-points, bands at 3 k-points): 26 s on 16 vCPUs (AMD EPYC).", "Our DFT code, r²SCAN single point (8 atoms, 54 k-points): 6 s on 4 vCPUs (AMD EPYC).", "Our DFT code, HSE06 single point with band energies (8 atoms, 45 k-points, bands at 3 k-points): 23 s on 16 vCPUs (AMD EPYC).", "Our DFT code, r²SCAN single point with band energies (8 atoms, 128 k-points, bands at 4 k-points): 5 s on 4 vCPUs (AMD EPYC).", "Our DFT code, r²SCAN DFPT Γ-point phonons, permittivity and Born charges with their ground state (8 atoms, 54 k-points, further k-points of its own for the field's response): 15 s on 16 vCPUs (AMD EPYC).", "pydefect, finite-size charge corrections, 10 runs: 2 to 3 s each on 4 vCPUs (AMD EPYC), summing to 24 s.", "Its runs, timed or not, include those on the perfect crystal, and the semilocal search for the defect's structures."]}}